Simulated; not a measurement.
{"property": "hyperfine couplings of a paramagnetic defect, as ESR and ENDOR would see them", "host": "bixbyite Y₂O₃", "formula": "Y2O3", "defect": "F on a site of O next to Ge on a site of Y", "symbol": "F_O–Ge_Y", "charge": -1, "spin_S": "1/2", "lies_on": "site 2 of Y's 2 kinds (6 O at a mean 2.28 Å in the crystal)", "method": "Every coupling is calculated by DFT, and not measured, in the plane-wave PAW program VASP 6.6.1 (a patched build), with the tensors as in Szász, Hornos, Marsman and Gali (Phys. Rev. B 88, 075202). Each is under its method's name: the screened hybrid HSE06; DD-PBE0, an unscreened hybrid with a share of 1/ε∞ = 0.267 of exact exchange (with ε∞ from r²SCAN in our DFT code); the meta-GGA r²SCAN; or the GGA PBEsol. With less exact exchange a trapped carrier tends to spread further. The cell has 160 sites, on r²SCAN's lattice from our DFT code, with the Γ point alone, a cutoff of 400 eV and the PAW files F, Ge_d_GW, O and Y_sv. The starting structure and the spin came from an earlier search over sites, shapes and spins, in r²SCAN and HSE06 in our DFT code. HSE06 relaxed it at that spin, aiming at forces under 0.05 eV/Å. Each method was then made self-consistent at that one structure and spin, from HSE06's orbitals. The contact term includes VASP's perturbative term for the core's polarisation at F and O, which VASP finds with a GGA's potential in every method. It leaves out the frozen core's polarisation at Ge and Y. The calculation is scalar-relativistic, with no spin–orbit coupling, and so has no g shift and no orbital term. It has no vibrations either. Nuclear spins, moments and abundances are from EasySpin's table, after Stone (IAEA INDC(NDS)-0658 and 0650).", "lab_check": "For nuclei other than transition-metal guests' own, the method passed its check against 73 measured couplings of 45 centres: HSE06's median error in a coupling's size was 7%, with 65 within 30%. DD-PBE0's was 7%, r²SCAN's 10% and PBEsol's 19%. HSE06's median error in 16 measured quadrupole couplings' sizes was 8%, and 58 of 71 centres had the point group of their source's model. Signs weren't checked, and many of the measured values were read from abstracts or from others' tables. Another 8 measured centres have no finished calculation.", "known_error": "In tests in HSE06 on a few centres, the largest coupling of the atom with the most spin changed by up to 7% in a cell twice as large (5 centres, in SiC, AlN, Si₃N₄ and HfO₂), by up to 3% with a higher cutoff and finer grids (9 centres), and by under 1% when relaxed further (10). In the first two of those tests, weaker couplings changed by up to 11% and 6%. All of those were at the Γ point. For five more centres in smaller cells of InGaZnO₄, In₂O₃ and ZnO, three of them at a mean-value point, the higher cutoff and finer grids changed none by over 4%. In narrower gaps the spin reaches further, and the errors are larger: for Se⁺ in Si, in PBEsol, 512 sites on a mesh changed the nearest Si's coupling by about 20%, and a weaker one by over a factor of two. Each PAW file was tested on a few small radicals or free ions, against all-electron X2C in PySCF in the same functional, with the coupling's operator by our own code. Each isotope below has VASP's error in a for the worst test with s-like spin, and for the worst with pure p or d spin, whose a comes from polarisation alone, where there was such a test. Those errors are percentages of the all-electron HSE06 value, and a positive one lies on the side away from zero. With p or d spin, much of r²SCAN's and PBEsol's difference from HSE06 in a is this error in the core's treatment, so b and the atoms' spins compare the functionals more fairly. The field gradients weren't tested in that way. Quadrupole couplings of B, Zn, Ga, Ge and In may be somewhat off. Searching 61 defects again, with three times the random moves, found a lower state at 7 of their 183 stable charges (4%).", "definitions": "Couplings are for H = S·A·I, with the state's whole spin S, and include the sign of the isotope's magnetic moment. The isotropic part a is the contact term. The axial part b is half of the dipolar principal value of largest size, so an axial tensor has a + 2b along its axis and a − b across it. At g = 2, 28.0 MHz splits a line by 1 mT. Vzz is the electric field gradient's principal value of largest size, and η is |Vxx − Vyy|/|Vzz|. In the methods other than HSE06, b and Vzz are from the principal values whose axes lie nearest to HSE06's. An atom's spin is the net spin, in electrons, of all the space that is nearer to it than to any other atom, so a vacancy's is shared among its neighbours. The parts by angular momentum are those within its PAW sphere, which misses much of a diffuse orbital and can take in some of a neighbour's. Places are in Å from the defect's middle. They and the axes are in the Cartesian frame of the primitive cell below. A small v is a vacancy.", "structure_in_HSE06": {"in_words": "One Ge lies 0.86 Å from a 6-fold site of Y, with 2 O at 1.89 to 1.92 Å. One F lies 0.79 Å from a 4-fold site of O, with 3 Y at 2.20 to 2.38 Å and 3 O at 2.74 to 2.85 Å. Those two atoms are 2.93 Å apart.", "atoms_as_element_x_y_z_spin": ["Ge 0.95 -0.62 -0.92 0.54", "F -0.95 0.62 0.92 0.00", "O 1.96 -0.11 -2.44 0.05", "O 1.95 -2.08 -0.19 0.05", "Y -2.12 -1.20 1.38 0.00", "Y 0.75 1.97 1.38 0.06", "Y -2.03 1.58 -0.96 0.00", "O -3.40 -0.04 -0.12 0.00", "O -0.60 3.15 -0.13 0.00", "O -0.94 2.78 2.78 0.00", "O -3.12 0.40 2.80 0.00", "O -1.10 0.65 -2.68 0.02", "O 1.80 0.34 2.47 0.03", "O -1.14 -2.74 0.18 0.03"]}, "spin_on_all_atoms_by_element": {"HSE06": {"F": 0.0, "Ge": 0.54, "O": 0.29, "Y": 0.17}, "DD-PBE0": {"F": 0.0, "Ge": 0.54, "O": 0.29, "Y": 0.16}, "r²SCAN": {"F": 0.0, "Ge": 0.53, "O": 0.3, "Y": 0.17}, "PBEsol": {"F": 0.01, "Ge": 0.49, "O": 0.3, "Y": 0.2}}, "isotopes": {"⁷³Ge": {"I": "9/2", "γ/2π_MHz/T": -1.49, "Q_barn": -0.19, "natural_abundance_percent": 7.73, "tests_on_radicals": {"with s-like spin": {"all_electron_a_in_HSE06_MHz": -209, "VASP's_error_percent": {"HSE06": -3, "r²SCAN": -4, "PBEsol": 0}}, "with pure p spin": {"all_electron_a_in_HSE06_MHz": -60.2, "VASP's_error_percent": {"HSE06": -12, "r²SCAN": -18, "PBEsol": 1}}, "VASP's_error_in_b_in_HSE06_percent": -1}}, "¹⁹F": {"I": "1/2", "γ/2π_MHz/T": 40.078, "natural_abundance_percent": 100.0, "tests_on_radicals": {"with s-like spin": {"all_electron_a_in_HSE06_MHz": 999, "VASP's_error_percent": {"HSE06": -1, "r²SCAN": 7, "PBEsol": 0}}, "with pure p spin": {"all_electron_a_in_HSE06_MHz": 153, "VASP's_error_percent": {"HSE06": 32, "r²SCAN": 205, "PBEsol": 59}}, "VASP's_error_in_b_in_HSE06_percent": 1}}, "¹⁷O": {"I": "5/2", "γ/2π_MHz/T": -5.774, "Q_barn": -0.0256, "natural_abundance_percent": 0.038, "tests_on_radicals": {"with s-like spin": {"all_electron_a_in_HSE06_MHz": -275, "VASP's_error_percent": {"HSE06": 3, "r²SCAN": 15, "PBEsol": 6}}, "with pure p spin": {"all_electron_a_in_HSE06_MHz": -58.8, "VASP's_error_percent": {"HSE06": 5, "r²SCAN": 69, "PBEsol": 19}}, "VASP's_error_in_b_in_HSE06_percent": 2}}, "⁸⁹Y": {"I": "1/2", "γ/2π_MHz/T": -2.095, "natural_abundance_percent": 100.0, "tests_on_radicals": {"with pure d spin": "none", "with s-like spin": {"all_electron_a_in_HSE06_MHz": -782, "VASP's_error_percent": {"HSE06": 3, "r²SCAN": 4, "PBEsol": 3}}, "VASP's_error_in_b_in_HSE06_percent": 8}}}, "about_the_shells": "No symmetry was imposed on the runs. The approximate point group has those of the crystal's operations that keep the nearby atoms within 0.07 Å (0.2 Å in a flexible network, if its bonds match), and the main spins and their couplings within 15%, in HSE06 or on a mesh if one was run. Spins and tensors are averaged over it, since the supercell and its k-point often have less symmetry than the defect. Where they split like nuclei by more than that, the group found is too low. A shell is the nuclei of one element that lie about as far from the defect's middle and whose principal values match within about 5% of the largest, by symmetry or by chance. Its values are their mean, and its place, neighbours and axis are those of one of them. Only the defect's own atoms, those with the most spin and the most strongly coupled are given, and none that lies nearly as close to the defect's image in the next cell. The values are for one frozen structure, whose spin can be gathered on fewer atoms than ESR finds. A real centre that hops or tunnels between like distortions shows their average, and one on another of the host's sites may differ.", "approximate_point_group": "C1", "shells": [{"nucleus": "⁷³Ge", "count": 1, "role": "the defect's own and the one with the most spin in HSE06", "place_Å": "0.95 -0.62 -0.92", "neighbours": "2 O at 1.89 to 1.92 Å", "spin_on_each_atom": {"HSE06": 0.541, "DD-PBE0": 0.542, "r²SCAN": 0.531, "PBEsol": 0.492}, "spin_in_its_sphere_in_HSE06": {"s": 0.026, "p": 0.254, "d": 0.002}, "isotropic_a_MHz": {"HSE06": -57.5, "DD-PBE0": -57.5, "r²SCAN": -64.2, "PBEsol": -58.3}, "axial_b_MHz": {"HSE06": -28.8, "DD-PBE0": -28.9, "r²SCAN": -29.3, "PBEsol": -26.1}, "principal_values_in_HSE06_MHz": [-115, -30.1, -27.2], "axis_of_b_in_HSE06": "0.67 0.57 0.46", "quadrupole_coupling_eQVzz/h_MHz": {"HSE06": -44.2, "DD-PBE0": -44.6, "r²SCAN": -44.3, "PBEsol": -35.6}, "η_in_HSE06": 0.61}, {"nucleus": "¹⁹F", "count": 1, "role": "the defect's own", "place_Å": "-0.95 0.62 0.92", "from_the_nearest_atom_with_the_most_spin_Å": 2.93, "neighbours": "3 Y at 2.20 to 2.38 Å", "spin_on_each_atom": {"HSE06": 0.004, "DD-PBE0": 0.004, "r²SCAN": 0.002, "PBEsol": 0.007}, "spin_in_its_sphere_in_HSE06": {"p": -0.001}, "isotropic_a_MHz": {"HSE06": -28.2, "DD-PBE0": -28.7, "r²SCAN": -33.8, "PBEsol": -15.9}, "core's_part_of_a_in_HSE06_MHz": 1.77, "axial_b_MHz": {"HSE06": -4.0, "DD-PBE0": -4.06, "r²SCAN": -5.09, "PBEsol": -2.65}, "principal_values_in_HSE06_MHz": [-36.2, -27.2, -21.3], "axis_of_b_in_HSE06": "-0.46 0.52 0.72"}, {"nucleus": "¹⁷O", "count": 1, "place_Å": "1.95 -2.08 -0.19", "from_the_nearest_atom_with_the_most_spin_Å": 1.92, "neighbours": "1 Ge at 1.92 Å and 3 Y at 2.26 to 2.42 Å", "spin_on_each_atom": {"HSE06": 0.05, "DD-PBE0": 0.05, "r²SCAN": 0.053, "PBEsol": 0.051}, "spin_in_its_sphere_in_HSE06": {"s": 0.001, "p": 0.026}, "isotropic_a_MHz": {"HSE06": -4.34, "DD-PBE0": -4.61, "r²SCAN": -10.9, "PBEsol": -1.24}, "core's_part_of_a_in_HSE06_MHz": 4.81, "axial_b_MHz": {"HSE06": -6.93, "DD-PBE0": -6.98, "r²SCAN": -7.0, "PBEsol": -6.74}, "principal_values_in_HSE06_MHz": [-18.2, 2.7, 2.47], "axis_of_b_in_HSE06": "0.67 0.53 0.51", "quadrupole_coupling_eQVzz/h_MHz": {"HSE06": -3.13, "DD-PBE0": -3.12, "r²SCAN": -3.07, "PBEsol": -2.93}, "η_in_HSE06": 0.2}, {"nucleus": "¹⁷O", "count": 1, "place_Å": "-1.14 -2.74 0.18", "from_the_nearest_atom_with_the_most_spin_Å": 3.18, "neighbours": "3 Y at 2.18 to 2.20 Å", "spin_on_each_atom": {"HSE06": 0.026, "DD-PBE0": 0.026, "r²SCAN": 0.026, "PBEsol": 0.026}, "spin_in_its_sphere_in_HSE06": {"s": 0.001, "p": 0.013}, "isotropic_a_MHz": {"HSE06": -11.2, "DD-PBE0": -11.3, "r²SCAN": -12.6, "PBEsol": -9.55}, "core's_part_of_a_in_HSE06_MHz": 2.0, "axial_b_MHz": {"HSE06": -2.67, "DD-PBE0": -2.69, "r²SCAN": -2.92, "PBEsol": -2.55}, "principal_values_in_HSE06_MHz": [-16.5, -8.59, -8.46], "axis_of_b_in_HSE06": "0.48 0.70 -0.53", "quadrupole_coupling_eQVzz/h_MHz": {"HSE06": 0.76, "DD-PBE0": 0.77, "r²SCAN": 0.81, "PBEsol": 0.75}, "η_in_HSE06": 0.49}, {"nucleus": "¹⁷O", "count": 1, "place_Å": "1.96 -0.11 -2.44", "from_the_nearest_atom_with_the_most_spin_Å": 1.89, "neighbours": "1 Ge at 1.89 Å and 3 Y at 2.25 to 2.40 Å", "spin_on_each_atom": {"HSE06": 0.05, "DD-PBE0": 0.051, "r²SCAN": 0.052, "PBEsol": 0.05}, "spin_in_its_sphere_in_HSE06": {"p": 0.025}, "isotropic_a_MHz": {"HSE06": -2.63, "DD-PBE0": -2.87, "r²SCAN": -9.22, "PBEsol": 0.2}, "core's_part_of_a_in_HSE06_MHz": 4.56, "axial_b_MHz": {"HSE06": -6.64, "DD-PBE0": -6.71, "r²SCAN": -6.63, "PBEsol": -6.3}, "principal_values_in_HSE06_MHz": [-15.9, 4.12, 3.9], "axis_of_b_in_HSE06": "0.56 0.62 0.55", "quadrupole_coupling_eQVzz/h_MHz": {"HSE06": -2.94, "DD-PBE0": -2.94, "r²SCAN": -2.86, "PBEsol": -2.71}, "η_in_HSE06": 0.11}, {"nucleus": "¹⁷O", "count": 1, "place_Å": "-0.70 -2.60 -3.12", "from_the_nearest_atom_with_the_most_spin_Å": 3.39, "neighbours": "3 Y at 2.13 to 2.22 Å", "spin_on_each_atom": {"HSE06": 0.024, "DD-PBE0": 0.024, "r²SCAN": 0.024, "PBEsol": 0.023}, "spin_in_its_sphere_in_HSE06": {"s": 0.001, "p": 0.008}, "isotropic_a_MHz": {"HSE06": -10.8, "DD-PBE0": -10.9, "r²SCAN": -12.6, "PBEsol": -9.59}, "core's_part_of_a_in_HSE06_MHz": 1.25, "axial_b_MHz": {"HSE06": -1.84, "DD-PBE0": -1.86, "r²SCAN": -2.13, "PBEsol": -1.66}, "principal_values_in_HSE06_MHz": [-14.5, -8.99, -8.92], "axis_of_b_in_HSE06": "0.39 0.61 0.69", "quadrupole_coupling_eQVzz/h_MHz": {"HSE06": 1.25, "DD-PBE0": 1.27, "r²SCAN": 1.4, "PBEsol": 1.32}, "η_in_HSE06": 0.86}, {"nucleus": "⁸⁹Y", "count": 1, "place_Å": "0.75 1.97 1.38", "from_the_nearest_atom_with_the_most_spin_Å": 3.48, "neighbours": "1 F at 2.22 Å and 5 O at 2.23 to 2.34 Å", "spin_on_each_atom": {"HSE06": 0.057, "DD-PBE0": 0.057, "r²SCAN": 0.056, "PBEsol": 0.061}, "spin_in_its_sphere_in_HSE06": {"s": 0.002, "p": 0.011, "d": 0.027, "f": 0.002}, "isotropic_a_MHz": {"HSE06": -10.6, "DD-PBE0": -10.7, "r²SCAN": -9.69, "PBEsol": -11.2}, "axial_b_MHz": {"HSE06": -1.7, "DD-PBE0": -1.72, "r²SCAN": -1.92, "PBEsol": -1.74}, "principal_values_in_HSE06_MHz": [-14.0, -9.06, -8.74], "axis_of_b_in_HSE06": "-0.26 0.62 0.74"}, {"nucleus": "⁸⁹Y", "count": 1, "place_Å": "3.28 -1.01 1.37", "from_the_nearest_atom_with_the_most_spin_Å": 3.29, "neighbours": "6 O at 2.28 to 2.32 Å", "spin_on_each_atom": {"HSE06": 0.051, "DD-PBE0": 0.051, "r²SCAN": 0.051, "PBEsol": 0.06}, "spin_in_its_sphere_in_HSE06": {"s": 0.001, "p": 0.005, "d": 0.034, "f": 0.003}, "isotropic_a_MHz": {"HSE06": 0.14, "DD-PBE0": 0.1, "r²SCAN": 1.89, "PBEsol": -1.84}, "axial_b_MHz": {"HSE06": -0.77, "DD-PBE0": -0.78, "r²SCAN": -0.73, "PBEsol": -0.79}, "principal_values_in_HSE06_MHz": [-1.4, 1.15, 0.68], "axis_of_b_in_HSE06": "-0.40 0.86 -0.31"}], "agreement_between_methods": {"about": "Each is against HSE06. The overlap is 1 − Σ|s − s′|/Σ(|s| + |s′|) over all atoms, and is 1 where their spins are the same. The counts and the mean are over the shells above that have a principal value of 5 MHz or more in HSE06, and the mean is of the changes' sizes, in the principal value whose axis lies nearest to that of HSE06's largest. DD-PBE0 has nearly HSE06's share of exact exchange in this host, so their agreement is little test.", "DD-PBE0": {"overlap_of_the_atoms'_spins": 1.0, "shells_with_the_same_sign_of_a": "7 of 7", "same_strongest_shell": true, "mean_change_in_the_largest_principal_value_percent": 1}, "r²SCAN": {"overlap_of_the_atoms'_spins": 0.99, "shells_with_the_same_sign_of_a": "7 of 7", "same_strongest_shell": true, "mean_change_in_the_largest_principal_value_percent": 20}, "PBEsol": {"overlap_of_the_atoms'_spins": 0.95, "shells_with_the_same_sign_of_a": "6 of 7", "same_strongest_shell": true, "mean_change_in_the_largest_principal_value_percent": 16}}, "host_crystal": {"space_group": "Ia-3", "primitive_cell_Å": ["5.3045 5.3045 5.3045", "5.3045 -5.3045 -5.3045", "-5.3045 5.3045 -5.3045"], "supercell_matrix": [[-1, 1, 0], [0, -1, 1], [1, 2, 1]], "nearest_image_Å": 15}, "run_times": ["a rough start in PBEsol or PBEsol+U, an HSE06 relaxation, and the couplings in HSE06 and then in the three other methods, in VASP (160 atoms): 6,254 s on 32 vCPUs (AMD EPYC)."]}